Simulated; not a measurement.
{"series": "W adatoms on Cu(111), with a solute in a quarter of its top layer", "what_changes": "the solute", "about": "These values are gathered from the members' own records, and the series may have further members that aren't given here. A pair of members is compared in the methods that have both. The methods disagree on it if two put it in opposite orders, each by more than any stated margin, and it's otherwise too close to tell if one is within that margin. Signs are counted likewise. A percentage is null where the mean size is within the margin. Agreement between methods doesn't show that they're right.", "quantities": [{"quantity": "barrier for hopping, in the easiest direction, in eV"}, {"quantity": "adsorption energy, in eV", "methods_and_checks": ["Plane-wave PAW in the DFT code. Sites and paths were searched on a learned potential that was corrected to each member's first method, and were converged in every semilocal one, while any hybrid's values are single points. An adsorption energy is from the clean slab and the free atom, and is negative where the atom binds. Against 26 measured adsorption energies of metal atoms, nearly all on metals, r²SCAN+rVV10's median error is 26% (0.53 eV; always guessing the measured median gives 15%), and it binds too strongly in 21. That misses our mark of 10%."], "members": [{"member": "none", "r²SCAN+rVV10": -3.137, "PBEsol": -3.582, "RPBE": -2.616}, {"member": "Mg", "note": "Its own record lists a doubt.", "r²SCAN+rVV10": -3.625, "PBEsol": -4.175, "RPBE": -3.186}, {"member": "Al", "note": "Its own record lists a doubt.", "r²SCAN+rVV10": -3.38, "PBEsol": -3.994, "RPBE": -2.873}, {"member": "Si", "note": "Its own record lists a doubt.", "r²SCAN+rVV10": -3.383, "PBEsol": -4.314, "RPBE": -3.315}, {"member": "Ti", "note": "Its own record lists a doubt, and the adatom is only metastable on the surface.", "r²SCAN+rVV10": -3.844, "PBEsol": -4.634, "RPBE": -3.542}, {"member": "Cr", "note": "Its own record lists a doubt.", "PBEsol": -5.792, "r²SCAN+rVV10": -4.125, "RPBE": -4.129}, {"member": "Mn", "note": "Its own record lists a doubt.", "PBEsol": -5.386, "r²SCAN+rVV10": -3.789, "RPBE": -3.791}, {"member": "Co", "note": "Its own record lists a doubt, and the adatom is only metastable on the surface. A rearranged structure has an adsorption energy of -7.30 eV in PBEsol.", "PBEsol": -5.401, "r²SCAN+rVV10": -3.934, "RPBE": -3.956}, {"member": "Ni", "r²SCAN+rVV10": -3.823, "PBEsol": -4.453, "RPBE": -3.286}, {"member": "Zn", "r²SCAN+rVV10": -3.23, "PBEsol": -3.751, "RPBE": -2.708}, {"member": "Ga", "note": "Its own record lists a doubt.", "r²SCAN+rVV10": -3.123, "PBEsol": -3.72, "RPBE": -2.673}, {"member": "Ge", "note": "Its own record lists a doubt, and the adatom is only metastable on the surface. A rearranged structure has an adsorption energy of -5.82 eV in r²SCAN+rVV10.", "r²SCAN+rVV10": -2.903, "PBEsol": -3.548, "RPBE": -2.548}, {"member": "Zr", "note": "Its own record lists a doubt, and the adatom is only metastable on the surface.", "r²SCAN+rVV10": -4.342, "PBEsol": -5.071, "RPBE": -3.835}, {"member": "Mo", "note": "Its own record lists a doubt, and the adatom is only metastable on the surface. A rearranged structure has an adsorption energy of -7.40 eV in PBEsol.", "PBEsol": -6.047, "r²SCAN+rVV10": -5.032, "RPBE": -4.813}, {"member": "Ru", "note": "Its own record lists a doubt, and the adatom is only metastable on the surface. A rearranged structure has an adsorption energy of -6.70 eV in PBEsol.", "PBEsol": -5.82, "r²SCAN+rVV10": -4.938, "RPBE": -4.671}, {"member": "Pd", "r²SCAN+rVV10": -3.276, "PBEsol": -3.833, "RPBE": -2.721}, {"member": "Ag", "r²SCAN+rVV10": -3.395, "PBEsol": -3.824, "RPBE": -2.826}, {"member": "In", "note": "Its own record lists a doubt, and the adatom is only metastable on the surface. A rearranged structure has an adsorption energy of -4.06 eV in r²SCAN+rVV10.", "r²SCAN+rVV10": -3.752, "PBEsol": -4.487, "RPBE": -3.253}, {"member": "Sn", "note": "Its own record lists a doubt, and the adatom is only metastable on the surface. A rearranged structure has an adsorption energy of -5.17 eV in r²SCAN+rVV10.", "r²SCAN+rVV10": -3.63, "PBEsol": -4.376, "RPBE": -3.139}, {"member": "Sb", "note": "Its own record lists a doubt, and the adatom is only metastable on the surface. A rearranged structure has an adsorption energy of -6.09 eV in r²SCAN+rVV10.", "r²SCAN+rVV10": -3.385, "PBEsol": -4.154, "RPBE": -3.104}, {"member": "Ta", "note": "Its own record lists a doubt, and the adatom is only metastable on the surface. A rearranged structure has an adsorption energy of -6.75 eV in r²SCAN+rVV10.", "r²SCAN+rVV10": -4.839, "PBEsol": -5.574, "RPBE": -4.644}, {"member": "W", "note": "Its own record lists a doubt, and the adatom is only metastable on the surface. A rearranged structure has an adsorption energy of -8.45 eV in PBEsol.", "PBEsol": -6.317, "r²SCAN+rVV10": -5.35, "RPBE": -5.121}, {"member": "Ir", "note": "Its own record lists a doubt, and the adatom is only metastable on the surface. A rearranged structure has an adsorption energy of -6.79 eV in r²SCAN+rVV10.", "r²SCAN+rVV10": -4.599, "PBEsol": -5.288, "RPBE": -4.2}, {"member": "Pt", "note": "Its own record lists a doubt, and the adatom is only metastable on the surface. A rearranged structure has an adsorption energy of -5.21 eV in r²SCAN+rVV10.", "r²SCAN+rVV10": -3.464, "PBEsol": -4.042, "RPBE": -2.971}, {"member": "Au", "r²SCAN+rVV10": -3.164, "PBEsol": -3.642, "RPBE": -2.59}, {"member": "Pb", "note": "Its own record lists a doubt, and the adatom is only metastable on the surface. A rearranged structure has an adsorption energy of -5.37 eV in r²SCAN+rVV10.", "r²SCAN+rVV10": -3.777, "PBEsol": -4.577, "RPBE": -3.328}, {"member": "Bi", "note": "Its own record lists a doubt, and the adatom is only metastable on the surface. A rearranged structure has an adsorption energy of -5.33 eV in r²SCAN+rVV10.", "r²SCAN+rVV10": -3.628, "PBEsol": -4.415, "RPBE": -3.276}], "agreement": {"margin": 0.02, "all methods": {"on_each_member's_sign": {"agree": 27, "disagree": 0}, "on_each_pair's_order": {"agree": 314, "disagree": 22, "too_close_to_tell": 15}}, "PBEsol against r²SCAN+rVV10": {"on_each_member's_sign": {"agree": 27, "disagree": 0}, "on_each_pair's_order": {"agree": 323, "disagree": 15, "too_close_to_tell": 13}, "mean_difference": -0.791, "mean_absolute_difference_as_percent_of_the_mean_size": 20.8, "mean_absolute_difference_in_changes_between_members_as_percent_of_their_mean_size": 45.9}, "RPBE against r²SCAN+rVV10": {"on_each_member's_sign": {"agree": 27, "disagree": 0}, "on_each_pair's_order": {"agree": 322, "disagree": 15, "too_close_to_tell": 14}, "mean_difference": 0.361, "mean_absolute_difference_as_percent_of_the_mean_size": 9.5, "mean_absolute_difference_in_changes_between_members_as_percent_of_their_mean_size": 29.1}}}, {"quantity": "barrier for exchange with a surface atom, in eV", "methods_and_checks": ["Plane-wave PAW in the DFT code. Sites and paths were searched on a learned potential that was corrected to each member's first method, and were converged in every semilocal one, while any hybrid's values are single points. In an exchange the adatom takes a surface atom's place, and that atom becomes the adatom. On flat faces, mostly of metals, r²SCAN+rVV10's barriers have a median error of 26% against 87 measurements, which misses our mark of 20%. No strained, capped, alloyed or partly covered metal was among them."], "members": [{"member": "Mg", "note": "Its own record lists a doubt.", "r²SCAN+rVV10": 0.838, "PBEsol": 0.752, "RPBE": 0.516}, {"member": "Al", "note": "Its own record lists a doubt.", "r²SCAN+rVV10": 0.739, "PBEsol": 0.641, "RPBE": 0.585}, {"member": "Si", "note": "Its own record lists a doubt.", "r²SCAN+rVV10": 0.543, "PBEsol": 0.703, "RPBE": 0.487}, {"member": "Cr", "note": "Its own record lists a doubt.", "PBEsol": 1.457, "RPBE": 1.156}, {"member": "Mn", "note": "Its own record lists a doubt.", "PBEsol": 1.456, "RPBE": 1.099}, {"member": "Co", "note": "Its own record lists a doubt, and the adatom is only metastable on the surface. A rearranged structure has an adsorption energy of -7.30 eV in PBEsol.", "PBEsol": 1.013, "r²SCAN+rVV10": 1.042, "RPBE": 0.784}, {"member": "Ni", "r²SCAN+rVV10": 0.977, "PBEsol": 0.982, "RPBE": 0.77}, {"member": "Ga", "note": "Its own record lists a doubt.", "r²SCAN+rVV10": 0.597, "PBEsol": 0.583, "RPBE": 0.434}, {"member": "Ge", "note": "Its own record lists a doubt, and the adatom is only metastable on the surface. A rearranged structure has an adsorption energy of -5.82 eV in r²SCAN+rVV10.", "r²SCAN+rVV10": 0.151, "PBEsol": 0.082}, {"member": "Zr", "note": "Its own record lists a doubt, and the adatom is only metastable on the surface.", "PBEsol": 0.67, "RPBE": 0.476}, {"member": "Ru", "note": "Its own record lists a doubt, and the adatom is only metastable on the surface. A rearranged structure has an adsorption energy of -6.70 eV in PBEsol.", "PBEsol": 0.972, "r²SCAN+rVV10": 0.96, "RPBE": 0.826}, {"member": "Ag", "r²SCAN+rVV10": 0.839, "PBEsol": 0.776, "RPBE": 0.659}, {"member": "In", "note": "Its own record lists a doubt, and the adatom is only metastable on the surface. A rearranged structure has an adsorption energy of -4.06 eV in r²SCAN+rVV10.", "r²SCAN+rVV10": 0.815, "PBEsol": 0.847, "RPBE": 0.651}, {"member": "Sn", "note": "Its own record lists a doubt, and the adatom is only metastable on the surface. A rearranged structure has an adsorption energy of -5.17 eV in r²SCAN+rVV10.", "r²SCAN+rVV10": 0.969, "PBEsol": 1.016, "RPBE": 0.811}, {"member": "Sb", "note": "Its own record lists a doubt, and the adatom is only metastable on the surface. A rearranged structure has an adsorption energy of -6.09 eV in r²SCAN+rVV10.", "r²SCAN+rVV10": 0.73, "PBEsol": 0.82, "RPBE": 0.72}, {"member": "Pt", "note": "Its own record lists a doubt, and the adatom is only metastable on the surface. A rearranged structure has an adsorption energy of -5.21 eV in r²SCAN+rVV10.", "r²SCAN+rVV10": 0.946, "RPBE": 0.689}, {"member": "Au", "r²SCAN+rVV10": 0.752, "PBEsol": 0.697, "RPBE": 0.614}, {"member": "Pb", "note": "Its own record lists a doubt, and the adatom is only metastable on the surface. A rearranged structure has an adsorption energy of -5.37 eV in r²SCAN+rVV10.", "r²SCAN+rVV10": 1.068, "PBEsol": 1.128, "RPBE": 0.888}, {"member": "Bi", "note": "Its own record lists a doubt, and the adatom is only metastable on the surface. A rearranged structure has an adsorption energy of -5.33 eV in r²SCAN+rVV10.", "r²SCAN+rVV10": 0.726, "PBEsol": 0.823}], "agreement": {"margin": 0.02, "all methods": {"on_each_member's_sign": {"agree": 19, "disagree": 0}, "on_each_pair's_order": {"agree": 130, "disagree": 17, "too_close_to_tell": 13}}, "RPBE against PBEsol": {"on_each_member's_sign": {"agree": 16, "disagree": 0}, "on_each_pair's_order": {"agree": 106, "disagree": 6, "too_close_to_tell": 8}, "mean_difference": -0.19, "mean_absolute_difference_as_percent_of_the_mean_size": 20.9, "mean_absolute_difference_in_changes_between_members_as_percent_of_their_mean_size": 30.8}, "r²SCAN+rVV10 against PBEsol": {"on_each_member's_sign": {"agree": 15, "disagree": 0}, "on_each_pair's_order": {"agree": 85, "disagree": 10, "too_close_to_tell": 10}, "mean_difference": -0.00593, "mean_absolute_difference_as_percent_of_the_mean_size": 7.7, "mean_absolute_difference_in_changes_between_members_as_percent_of_their_mean_size": 33.3}}}]}